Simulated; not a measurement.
{"formula": "SbO2H5Cl6", "space_group": "C2/c", "property": "relaxed structure and formation energy", "method": {"name": "r²SCAN+rVV10", "program": "dft", "known_error": "On molecular and organic crystals with hydrogen in our tests, none with a Hubbard U, it put 14 formation energies 0.1 eV per atom below their measured enthalpies, and made volumes 5% too small, on average. Its competing phases and elements may have used any of our builds. Put on one zero, their energies agreed within 0.13 meV per atom in nine of ten, but about one magnetic run in fifty ended in another state."}, "notes": ["The values with spin–orbit coupling rest on a further run, with no atom moved. All the others leave it out.", "The hull is built from a list of measured and predicted phases of these elements, in the same method. Most of those were relaxed by a learned potential and then loosely by DFT, which in a few left the potential's cell as it was.", "The formation energy leaves out zero-point energy, which matters with so much hydrogen.", "The cohesive energy is relative to free atoms, and not to free molecules.", "A label such as H1 counts that element's sites, in the structure's order.", "In a crystal of molecules, the gap in r²SCAN+rVV10 was typically 35 to 45% narrower than by G₀W₀ in our tests."], "structure": {"cell": {"a": 11.911, "b": 6.892, "c": 12.877, "beta": 114.69}, "sites": [["Sb", "4a", 0, 0, 0], ["O", "8f", 0.0922, 0.4878, 0.3381], ["H", "4e", 0, 0.4864, 0.25], ["H", "8f", 0.0827, 0.4178, 0.3999], ["H", "8f", 0.1157, 0.6209, 0.3651], ["Cl", "8f", 0.1148, 0.2913, 0.5767], ["Cl", "8f", 0.1309, 0.0663, 0.9037], ["Cl", "8f", 0.1356, 0.1792, 0.1605]], "relaxed_in": "r²SCAN+rVV10", "before_relaxation": {"source": "a measured one from the Crystallography Open Database", "space_group": "C2/c", "cell": {"a": 12.106, "b": 6.831, "c": 13.411, "beta": 116.74}, "sites": [["Sb", "4a", 0, 0, 0], ["O", "8f", 0.094, 0.4724, 0.3357], ["H", "4e", 0, 0.489, 0.25], ["H", "8f", 0.1248, 0.4741, 0.4119], ["H", "8f", 0.1705, 0.4922, 0.342], ["Cl", "8f", 0.1061, 0.2956, 0.578], ["Cl", "8f", 0.1232, 0.0426, 0.9055], ["Cl", "8f", 0.1479, 0.1756, 0.1545]]}}, "values": {"formation_energy_eV_per_atom": -1.002, "energy_above_hull_meV_per_atom": 0, "cohesive_energy_eV_per_atom": 3.0, "band_gap_eV": 2.28, "gap_is_direct": true, "least_direct_gap_eV": 2.28, "density_g_per_cm3": 2.57, "volume_Å3_per_atom": 17.15, "magnetic_order": "none", "formation_energy_with_spin_orbit_eV_per_atom": -1.0, "band_gap_with_spin_orbit_eV": 2.28, "least_direct_gap_with_spin_orbit_eV": 2.28, "dimensions_of_bonding": 0, "is_polar": false, "nearest_neighbours_Å": {"O–H": 0.98, "H–Cl": 2.2, "Sb–Cl": 2.37}, "neighbours": {"Sb": "6 Cl (2 at 2.37, 2 at 2.40 and 2 at 2.41 Å) [SbCl₆ octahedron]", "O": "3 H (2 at 0.98 and 1 at 1.21 Å)", "H1": "2 O at 1.21 Å (179° apart)", "H2": "1 O at 0.98 Å, facing 1 Cl at 2.31 Å (O–H···Cl 164°)", "H3": "1 O at 0.98 Å, facing 1 Cl at 2.20 Å (O–H···Cl 169°)", "Cl1 and Cl2": "1 H at 2.20 to 2.31 Å (bonded to another atom) and 1 Sb at 2.40 to 2.41 Å", "Cl3": "1 Sb at 2.37 Å"}, "lowest_mixture_of_other_formulas": [{"formula": "(H3O)SbCl6·2H2O", "space_group": "P2_1/c", "share_of_atoms": 0.607, "formation_energy_eV_per_atom": -1.023, "structure_is_by_analogy": true}, {"formula": "SbCl5", "space_group": "P2_1/c", "share_of_atoms": 0.214, "formation_energy_eV_per_atom": -0.907, "structure_is_from": "the Materials Project"}, {"formula": "(H3O)Cl", "space_group": "R3m", "share_of_atoms": 0.179, "formation_energy_eV_per_atom": -0.969, "structure_is_from": "the Materials Project"}], "energy_above_that_mixture_meV_per_atom": -13}, "measured": ["The calculation began from the structure of COD 2008467 (Minkwitz and Hirsch, Acta Crystallographica C, 1999, doi:10.1107/S0108270198018058)."], "notes_on_the_results": {"notes": ["DFT reaches this structure both by itself and after a learned potential has taken the relaxation's first steps. No distortion of lower symmetry was looked for, except any that an order of spins or orbitals brings, so the crystal may be unstable against one.", "The strongest bonds, judged by their lengths, form separate SbCl₆ and H₅O₂ groups, and the shortest contact between those is H–Cl at 2.20 Å. Between atoms other than H it is O–Cl at 3.17 Å.", "The formation energy is relative to rhombohedral Sb, O₂ molecules, H₂ molecules and Cl₂ molecules.", "Another structure of this formula, one from the Materials Project in space group P-1, lies 1 meV per atom above the crystal, which counts as a tie, and has nearly the same volume.", "No moments survive from a start with parallel spins.", "The band gap is direct, at Γ."]}, "run_times": {"relaxation_and_ground_state": ["The learned potential PET-MAD, first guess at the structure, which DFT may not use (28 atoms): 19 s on 4 vCPUs (Intel Xeon).", "r²SCAN+rVV10 single point, 2 runs (28 atoms, 24 k-points, spin-polarised): 10 to 11 s each on 16 vCPUs (AMD EPYC).", "r²SCAN+rVV10 single point (28 atoms, 15 k-points): 7 s on 4 vCPUs (Intel Xeon).", "r²SCAN+rVV10 relaxation, 4 runs (28 atoms): from 12 s (15 k-points, 8 steps) to 30 s (24 k-points, 13 steps) on 16 vCPUs (AMD EPYC), summing to 81 s.", "r²SCAN+rVV10 single point with band energies, 2 runs (28 atoms, 24 k-points): 7 s (bands at 5 k-points) and 11 s (bands at 54 k-points) on 16 vCPUs (AMD EPYC).", "r²SCAN+rVV10+SOC single point with band energies (28 atoms, 15 k-points, bands at 11 k-points): 14 s on 16 vCPUs (AMD EPYC).", "Together these used 37 vCPU-minutes."]}}